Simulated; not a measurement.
{"formula": "LiRu2O4", "space_group": "Pnma", "property": "Mössbauer parameters", "of": {"nucleus": "99Ru"}, "method": {"name": "r²SCAN", "program": "dft", "known_error": "In our tests its isomer shifts missed 11 measured ones by 0.06 mm/s on average, of a range of 1.9."}, "notes": ["The parameters are for atoms at rest. Velocities are for the γ ray of 89.4 keV. The coupling is eQVzz, for the excited level's tabulated quadrupole moment Q of +231 mb (Stone, IAEA, INDC(NDS)-0833, 2021). A site's number counts its element's sites in the structure's order.", "The hyperfine field rests on the calculated magnetic order, leaves out its orbital and dipolar parts, which can be as large, and isn't given as a value. In our tests on two oxides, with parallel spins, it was 0.9 and 2.9 times the measured one.", "The isomer shift is against Ru metal, from the density at the nucleus by a straight line that is fitted to the measured shifts of 11 sites. Four of those are complex ions, which we calculated in salts of our own choice. We haven't compared this nucleus's calculated couplings with measured ones.", "The gradients are those of the magnetic state, whose order, uneven filling of the orbitals or slight distortion can give a site a gradient or an asymmetry that the structure's symmetry forbids.", "The gradient at Ru depends on how its open d shell is filled, which spin–orbit coupling, left out here, can change. In our tests on four salts of Fe with nearly degenerate d orbitals, the splittings were mostly 1.6 to 3 times too large.", "Where the asymmetry is near 1, the signs and Vzz's axis say little.", "The remaining notes are on the crystal's structure and ground state.", "Without a U, r²SCAN can turn an insulating oxide or halide with moments into a metal.", "r²SCAN can give a metal moments that are too large, or that the real one lacks, and can choose the wrong order."], "caution": "The crystal's structure or ground state is in some doubt; see the notes after the results.", "structure": {"cell": {"a": 9.257, "b": 2.752, "c": 11.114}, "sites": [["Li", "4c", 0.2508, 0.25, 0.1061], ["Ru", "4c", 0.0602, 0.25, 0.3812], ["Ru", "4c", 0.0836, 0.25, 0.8931], ["O", "4c", 0.0931, 0.25, 0.5633], ["O", "4c", 0.2913, 0.25, 0.8401], ["O", "4c", 0.3828, 0.25, 0.5296], ["O", "4c", 0.4736, 0.25, 0.277]], "relaxed_in": "r²SCAN", "starting_structure": "a calculated one from the Materials Project"}, "values": {"sites": {"Ru1": {"isomer_shift_mm_per_s": -0.42, "quadrupole_coupling_mm_per_s": 0.89, "Vzz_1e21_V_per_m2": 11.6, "asymmetry": 0.37, "Vzz_axis": "at 85° to its shortest bond (to O)", "contact_hyperfine_field_T": null}, "Ru2": {"isomer_shift_mm_per_s": -0.46, "quadrupole_coupling_mm_per_s": -0.62, "Vzz_1e21_V_per_m2": -8.05, "asymmetry": 0.82, "Vzz_axis": "towards a neighbouring O", "contact_hyperfine_field_T": null}}, "mean_isomer_shift_mm_per_s": -0.44}, "ground_state": {"method": "r²SCAN", "program": "dft", "energy_above_hull_meV_per_atom": 74, "magnetic_order": "antiferromagnetic", "kind_of_order_is_decided_in_this_method": false}, "notes_on_the_results": {"notes": ["At Ru1 the calculation gives a contact hyperfine field of size 14.5 T.", "At Ru2 the calculation gives a contact hyperfine field of size 7.9 T.", "By Löwdin's projections, Ru1's d orbitals hold 6.43 electrons, and dxy + dx²−y² − (dxz + dyz)/2 − dz² is +0.37, with z along the axis of Vzz; Ru2's d orbitals hold 6.47 electrons, and dxy + dx²−y² − (dxz + dyz)/2 − dz² is −0.20, with z along the axis of Vzz. These counts move charge from anions to cations, so they compare only between sites with like neighbours, and to about 0.03 electron. A positive imbalance makes Vzz more positive, but uneven p orbitals, which aren't counted, often outweigh it.", "The remaining notes are on the crystal's structure and ground state.", "Another structure of this formula, one built by analogy with a form of LiFe₂O₄, in space group P6_3mc, lies 46 meV per atom below the crystal.", "The magnetic order is undecided, since the lowest states are too close to rank with confidence.", "The ground state leaves out spin–orbit coupling, which is strong on Ru, and can change or remove the moments, and with them the order and any gap."]}, "run_times": {"this_property": ["r²SCAN single point with electric field gradients, 2 runs (28 atoms, spin-polarised): 1.9 min (198 k-points) and 2.4 min (400 k-points) on 16 vCPUs (AMD EPYC).", "r²SCAN single point (28 atoms, 312 k-points, spin-polarised): 2.5 min on 16 vCPUs (AMD EPYC).", "Together these used 1.8 vCPU-hours."]}}